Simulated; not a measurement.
{"formula": "Na5Ca2Fe3(PO4)6", "space_group": "P1", "property": "relaxed structure and formation energy", "method": {"name": "r²SCAN+U (U = 2.5 eV on Fe)", "program": "dft", "known_error": "On oxides and halides with a U in our tests, it missed measured formation enthalpies by 0.03 eV per atom and volumes by 1% on average. Its competing phases and elements may have used any of our builds. Put on one zero, their energies agreed within 0.13 meV per atom in nine of ten, but about one magnetic run in fifty ended in another state."}, "notes": ["The hull is built from a list of measured and predicted phases of these elements, in the same method. Most of those were relaxed by a learned potential and then loosely by DFT, which in a few left the potential's cell as it was.", "The energies of the metals with a U, and of O₂, F₂ and Cl₂, each have a shift that is fitted to measured formation enthalpies.", "A label such as Na1 counts that element's sites, in the structure's order.", "Our list of phases has no other structure of this formula, so none was compared.", "The relaxed crystal is itself among the listed phases, one from the Materials Project.", "Its gap is called direct or indirect in the zone of the magnetic cell, which is twice as large as the crystal's primitive cell and folds its bands.", "In our tests on oxides, the gap in r²SCAN with a U missed measured ones by 0.5 eV on average, and was about as often too wide as too narrow.", "r²SCAN+U can choose the wrong magnetic order, or give one to a crystal that really has none."], "values": {"formation_energy_eV_per_atom": -2.556, "energy_above_hull_meV_per_atom": 0, "band_gap_eV": 2.67, "gap_is_direct": true, "least_direct_gap_eV": 2.67, "density_g_per_cm3": 3.37, "volume_Å3_per_atom": 11.49, "magnetic_order": "antiferromagnetic", "kind_of_order_is_decided_in_this_method": true, "net_moment_μB_per_formula_unit": 0.0, "dimensions_of_bonding": 3, "is_polar": true, "nearest_neighbours_Å": {"P–O": 1.5, "Fe–O": 1.91, "Ca–O": 2.21, "Na–O": 2.26}, "neighbours": {"Na1": "6 O at 2.31 to 2.70 Å [1 more O at 3.13 Å]", "Na2": "7 O at 2.36 to 2.62 Å [1 more O at 3.07 Å]", "Na3": "6 O at 2.26 to 2.50 Å [NaO₆ octahedron, uneven bonds, angles 72 to 111°]", "Na4": "8 O at 2.37 to 2.79 Å [1 more O at 3.28 Å]", "Na5": "7 O (5 at 2.32 to 2.45 and 2 at 2.84 to 3.05 Å) [1 more O at 3.20 Å]", "Ca1": "8 O (6 at 2.28 to 2.45 and 2 at 2.84 to 2.91 Å) [1 more O at 3.37 Å]", "Ca2": "8 O (7 at 2.21 to 2.57 and 1 at 2.99 Å) [1 more O at 3.29 Å]", "Fe1, Fe2 and Fe3": "6 O at 1.91 to 2.22 Å [FeO₆ octahedron, uneven bonds, angles 79 to 107°]", "P1, P2, P3, P4, P5 and P6": "4 O at 1.50 to 1.57 Å", "O1 and O24": "1 P at 1.55 to 1.56 Å, 1 Fe at 2.00 to 2.08 Å (P–O–Fe 130°), 1 Na at 2.41 to 2.45 Å and 1 Ca at 2.84 to 2.91 Å", "O2 and O10": "1 P at 1.57 Å and 2 Fe at 2.09 to 2.22 Å", "O3, O7, O9 and O21": "1 P at 1.55 to 1.56 Å, 1 Fe at 1.97 to 2.06 Å (P–O–Fe 131 to 135°) and 2 Na at 2.44 to 2.72 Å", "O4": "1 P at 1.52 Å, 3 Na (1 at 2.45, 1 at 2.50 and 1 at 2.52 Å) and 1 Ca at 2.57 Å", "O5, O13 and O20": "1 P at 1.55 Å, 1 Fe at 1.91 to 2.01 Å (P–O–Fe 125 to 132°) and 1 Na at 2.42 to 2.51 Å", "O6 and O17": "1 P at 1.55 to 1.57 Å, 1 Fe at 2.01 to 2.02 Å (P–O–Fe 124 to 131°), 1 Ca at 2.44 to 2.45 Å and 1 Na at 2.63 to 2.79 Å", "O8 and O19": "1 P at 1.52 to 1.53 Å, 2 Ca at 2.28 to 2.36 Å and 1 Na at 2.58 to 2.68 Å", "O11 and O16": "1 P at 1.52 Å, 2 Na at 2.31 to 2.50 Å and 1 Ca at 2.33 to 2.37 Å", "O12": "1 P at 1.51 Å, 1 Ca at 2.21 Å and 3 Na (1 at 2.27, 1 at 2.62 and 1 at 3.05 Å)", "O14": "1 P at 1.53 Å, 2 Na at 2.30 and 2.84 Å and 2 Ca at 2.43 and 2.99 Å", "O15 and O22": "1 P at 1.55 Å, 1 Fe at 2.03 to 2.08 Å (P–O–Fe 126 to 149°) and 1 Ca at 2.35 to 2.52 Å", "O18": "1 P at 1.55 Å, 1 Fe at 2.01 Å (P–O–Fe 130°) and 2 Na at 2.43 and 2.73 Å", "O23": "1 P at 1.50 Å and 3 Na (1 at 2.26, 1 at 2.36 and 1 at 2.44 Å)"}, "shortest_distances_of_other_pairs_Å": {"Ca–P": 2.97, "Na–Na": 3.12, "Na–P": 3.13, "Fe–Fe": 3.2, "Na–Ca": 3.27, "Na–Fe": 3.28, "Ca–Fe": 3.43, "Ca–Ca": 3.65}, "lowest_mixture_of_other_formulas": [{"formula": "Na4CaFe4(PO4)6", "space_group": "C2", "share_of_atoms": 0.487, "formation_energy_eV_per_atom": -2.434, "structure_is_from": "the Materials Project"}, {"formula": "Na3Fe(PO4)2", "space_group": "C2/c", "share_of_atoms": 0.321, "formation_energy_eV_per_atom": -2.396, "structure_is_from": "the Materials Project"}, {"formula": "Na3Ca18Fe(PO4)14", "space_group": "P1", "share_of_atoms": 0.192, "formation_energy_eV_per_atom": -3.117, "structure_is_from": "the Materials Project"}], "energy_above_that_mixture_meV_per_atom": -4}, "structure": {"cell": {"a": 6.467, "b": 8.693, "c": 8.999, "alpha": 91.2, "beta": 107.44, "gamma": 106.44}, "sites": [["Na", "1a", 0, 0, 0], ["Na", "1a", 0.0508, 0.7074, 0.2917], ["Na", "1a", 0.2684, 0.4687, 0.5095], ["Na", "1a", 0.509, 0.9563, 0.0363], ["Na", "1a", 0.7923, 0.4905, 0.5044], ["Ca", "1a", 0.5255, 0.2546, 0.7498], ["Ca", "1a", 0.5762, 0.8663, 0.6329], ["Fe", "1a", 0.1097, 0.5835, 0.9452], ["Fe", "1a", 0.4037, 0.3472, 0.0827], ["Fe", "1a", 0.9081, 0.0293, 0.4075], ["P", "1a", 0.0118, 0.2454, 0.7412], ["P", "1a", 0.1363, 0.8396, 0.6847], ["P", "1a", 0.4089, 0.1187, 0.3683], ["P", "1a", 0.5179, 0.6871, 0.2722], ["P", "1a", 0.6298, 0.6269, 0.8922], ["P", "1a", 0.8994, 0.3108, 0.1619], ["O", "1a", 0.053, 0.2246, 0.5821], ["O", "1a", 0.0828, 0.3701, 0.0768], ["O", "1a", 0.1068, 0.7816, 0.8422], ["O", "1a", 0.1566, 0.705, 0.5842], ["O", "1a", 0.1918, -0.0046, 0.3828], ["O", "1a", 0.2239, 0.2268, 0.8683], ["O", "1a", 0.3183, 0.7173, 0.1416], ["O", "1a", 0.3533, 0.9837, 0.7293], ["O", "1a", 0.3623, 0.1509, 0.1934], ["O", "1a", 0.4245, 0.5421, 0.9498], ["O", "1a", 0.4742, 0.2721, 0.4788], ["O", "1a", 0.4618, 0.6891, 0.4229], ["O", "1a", 0.5526, 0.5201, 0.2491], ["O", "1a", 0.5833, 0.541, 0.73], ["O", "1a", 0.5992, 0.037, 0.4123], ["O", "1a", 0.6512, 0.8059, 0.8905], ["O", "1a", 0.6625, 0.2907, 0.0359], ["O", "1a", 0.7385, 0.8165, 0.2726], ["O", "1a", 0.8022, 0.1236, 0.7598], ["O", "1a", 0.8516, 0.6075, 0.0068], ["O", "1a", 0.8912, 0.1374, 0.2045], ["O", "1a", 0.9288, 0.8944, 0.5963], ["O", "1a", 0.9483, 0.4259, 0.3037], ["O", "1a", 0.9786, 0.4147, 0.7592]], "relaxed_in": "r²SCAN+U (U = 2.5 eV on Fe)", "before_relaxation": {"source": "a calculated one from the Materials Project", "space_group": "P1", "cell": {"a": 6.574, "b": 8.842, "c": 9.062, "alpha": 91.25, "beta": 107.32, "gamma": 106.56}, "sites": [["Na", "1a", 0, 0, 0], ["Na", "1a", 0.021, 0.7097, 0.2901], ["Na", "1a", 0.2495, 0.4809, 0.5165], ["Na", "1a", 0.5099, 0.9519, 0.0392], ["Na", "1a", 0.77, 0.4924, 0.5082], ["Ca", "1a", 0.511, 0.2551, 0.7495], ["Ca", "1a", 0.5803, 0.885, 0.6314], ["Fe", "1a", 0.1063, 0.5939, 0.9474], ["Fe", "1a", 0.3983, 0.3598, 0.0836], ["Fe", "1a", 0.8968, 0.0408, 0.4044], ["P", "1a", 0.0079, 0.2574, 0.7434], ["P", "1a", 0.1259, 0.8466, 0.6795], ["P", "1a", 0.3934, 0.1268, 0.3644], ["P", "1a", 0.5067, 0.6958, 0.2771], ["P", "1a", 0.6234, 0.6312, 0.8904], ["P", "1a", 0.8899, 0.3208, 0.1608], ["O", "1a", 0.0361, 0.2317, 0.5805], ["O", "1a", 0.0763, 0.3818, 0.0789], ["O", "1a", 0.1073, 0.7927, 0.8412], ["O", "1a", 0.1275, 0.7083, 0.5759], ["O", "1a", 0.1728, 0.0033, 0.3706], ["O", "1a", 0.2204, 0.2376, 0.867], ["O", "1a", 0.3069, 0.7239, 0.1471], ["O", "1a", 0.3452, 0.9864, 0.7175], ["O", "1a", 0.3549, 0.1643, 0.1912], ["O", "1a", 0.4246, 0.5556, 0.9564], ["O", "1a", 0.4537, 0.2757, 0.4787], ["O", "1a", 0.456, 0.6986, 0.43], ["O", "1a", 0.5444, 0.5312, 0.2543], ["O", "1a", 0.5713, 0.535, 0.7326], ["O", "1a", 0.5838, 0.0472, 0.4094], ["O", "1a", 0.6441, 0.8081, 0.8798], ["O", "1a", 0.6568, 0.3057, 0.0353], ["O", "1a", 0.7223, 0.8268, 0.2737], ["O", "1a", 0.8001, 0.14, 0.767], ["O", "1a", 0.8478, 0.6193, 0.0049], ["O", "1a", 0.8768, 0.1468, 0.2001], ["O", "1a", 0.9256, 0.9096, 0.5978], ["O", "1a", 0.9365, 0.4319, 0.3049], ["O", "1a", 0.9869, 0.4288, 0.7607]]}}, "notes_on_the_results": {"notes": ["DFT reaches this structure both by itself and after a learned potential has taken the relaxation's first steps. No distortion of lower symmetry was looked for, except any that an order of spins or orbitals brings, so the crystal may be unstable against one.", "Through its 6 to 8 O, each Na shares faces with 0 to 2 Na and 0 to 2 Ca, edges with 1 to 2 Na, 0 to 2 Ca, 0 to 3 Fe and 0 to 3 P, and corners with 0 to 3 Na, 0 to 2 Ca, 0 to 2 Fe and 2 to 6 P. Through its 8 O, Ca1 shares faces with 2 Na, edges with 1 Na, 1 Ca, 1 Fe and 2 P, and corners with 2 Na, 1 Ca, 2 Fe and 4 P. Through its 8 O, Ca2 shares a face with 1 Na, edges with 4 Na, 1 Ca, 1 Fe and 2 P, and corners with 1 Na, 1 Ca and 4 P. Through its 6 O, Fe1 shares edges with 2 Na and 1 Fe, and corners with 2 Na, 1 Ca and 6 P. Through its 6 O, Fe2 shares edges with 2 Na, 1 Ca and 1 Fe, and corners with 1 Na and 6 P. Through its 6 O, Fe3 shares edges with 2 Na and 1 Ca, and corners with 2 Na, 1 Ca and 6 P. Through its 4 O, each P shares edges with 0 to 3 Na and 0 to 2 Ca, and corners with 2 to 5 Na, 1 to 2 Ca and 2 to 4 Fe.", "The formation energy is relative to bcc Na, fcc Ca, Fe's fitted energy, black P (measured enthalpies usually start from red P or else from white P, which lies higher) and O₂'s fitted energy.", "Occupations of the d shells' natural orbitals, out of 1 for each spin, with U = 2.5 eV on Fe: Fe1, majority 1.00 × 3, 0.99 × 2 and minority 0.23, 0.22, 0.10 × 2, 0.07; Fe2, majority 1.00 × 3, 0.99 × 2 and minority 0.23, 0.22, 0.11, 0.10, 0.07; Fe3, majority 1.00 × 3, 0.99 × 2 and minority 0.23, 0.22, 0.09, 0.08, 0.07."]}, "run_times": {"relaxation_and_ground_state": ["The learned potential PET-OMat, first guess at the structure, which DFT may not use (40 atoms): 15 s on 4 vCPUs (AMD EPYC).", "r²SCAN+U single point, 47 runs: from 8 s (40 atoms, 18 k-points, light settings) to 1.7 min (40 atoms, 96 k-points, spin-polarised) on 16 vCPUs, summing to 24 min.", "r²SCAN+U relaxation, 2 runs (40 atoms, spin-polarised, 5 steps): 62 s (18 k-points) and 66 s (24 k-points) on 16 vCPUs (Intel Xeon).", "r²SCAN+U single point with band energies, 2 runs (80 atoms, 45 k-points, spin-polarised): 7.9 min (bands at 34 k-points) and 9.1 min (bands at 83 k-points) on 16 vCPUs (Intel Xeon).", "Together these used 12 vCPU-hours."]}}